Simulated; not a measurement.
{"formula": "AgZnAlF6", "space_group": "P-31c", "property": "point defect", "of": {"defect": "Si on Al's site"}, "method": {"name": "r²SCAN supercell at one k-point, searched from several starting structures in PBEsol, relaxed in VASP, given its energies by single points in our DFT code, corrected for its size, and set against HSE06's band edges", "program": "VASP 6.6.1 for the supercells' structures, with our DFT code for their energies, our DFT code for the band edges and the permittivity, and pydefect 0.10.1 for the correction", "known_error": "Twenty donors' levels were 0.15 eV from measured ones on average, but the seven deeper than 0.1 eV were 0.4 off and the worst 1.4; formation energies were 0.5 eV off for Schottky and Frenkel pairs, nearly all in halides, and a like calculation of neutral oxygen vacancies was 0.8 eV off. All those tests but the oxygen vacancies' had VASP's energies for the supercells, and not our DFT code's. The cells weren't relaxed again in our DFT code, which would usually change the energies only slightly."}, "notes": ["Charges from +1 to −1 were calculated, in a supercell of 72 atoms whose images lie 10.2 Å apart. There, at one mean-value k-point, away from Γ, VASP relaxed eleven defect structures with PBEsol, and then, with r²SCAN, the best at each charge that the defect held. A relaxation stops, often at its first step in the second functional, once it is predicted to gain under 4 meV more in the first or 8 meV in the second, and that gain is counted. One that runs out of steps may have up to 50 meV left. The size correction (after Kumagai and Oba) uses a static permittivity of 5.9 to 6.0 by axis.", "The remaining notes are on the crystal's structure and ground state.", "r²SCAN puts Cu's and Ag's filled d levels too high, so such a compound's gap is typically 1 to 2 eV too narrow, and can close."], "caution": "Some of these results are doubtful; see the notes after them.", "structure": {"cell": {"a": 5.159, "c": 10.248}, "sites": [["Ag", "2b", 0, 0, 0], ["Zn", "2c", "1/3", "2/3", 0.25], ["Al", "2d", "2/3", "1/3", 0.25], ["F", "12i", 0.0313, 0.3894, 0.6501]], "relaxed_in": "r²SCAN", "starting_structure": "a calculated one from the Alexandria database"}, "values": {"host_band_gap_eV": 4.65, "stable_charges": [1, -1], "transition_levels": [{"charges": "+1/-1", "above_valence_band_eV": 3.87, "below_conduction_band_eV": 0.78}], "formation_energy_with_fermi_level_at_valence_band_top_eV": {"+1": -0.93, "-1": 6.81}, "formation_energy_with_fermi_level_in_mid_gap_eV": 1.39, "growth_for_these_energies": {"favours_the_defect": "most", "chemical_potentials_from_elements_at_0_K_eV": {"Si": -7.95, "Al": -8.47}, "in_equilibrium_with": ["the phases into which the crystal would decompose, in its place", "solid AlF₃ from the Materials Project", "solid Ag₂AlF₅ from Alexandria", "solid Ag₂F from the Materials Project", "solid Ag₂SiF₆ from Alexandria"]}}, "ground_state": {"method": "r²SCAN", "program": "our DFT code", "energy_above_hull_meV_per_atom": 32, "magnetic_order": "none"}, "notes_on_the_results": {"notes": ["Aligned by the mean electrostatic potential, HSE06's valence-band top lies 1.14 eV below r²SCAN's, and its conduction-band bottom 0.56 eV above r²SCAN's, whose gap is 2.94 eV with the supercell's settings. Unless it is said below, a deep level stays put while those edges move, so its depth changes by that edge's shift.", "The formation energies and levels are from single points in our DFT code with r²SCAN, at the same k-point, on the structures that VASP relaxed: the perfect cell's and the defect's at charges of +1, 0 and −1, and also as the trapped electron distorts it. The elements' energies are our DFT code's too, as the chemical potentials are. The structures, the spins, the orbitals that decide which states count and the relaxation that follows a capture are VASP's. So are r²SCAN's own gap and band edges above.", "The level (+1/−1) takes more than one electron at once (negative U), and there the charge 0 lies 0.15 eV higher with its electron self-trapped (and its self-interaction taken out).", "At a charge of +1, it has 6 F at 1.71 Å, where Al had 6 F at 1.81 Å. At a charge of −1, it has 6 F at 1.64 to 1.72 Å, where Al had 6 F at 1.81 Å, and lies 0.8 Å off the site, and one Ag atom has moved 1.4 Å off its site.", "These energies put the crystal 32 meV per atom above its competing phases of other formulas, so it is taken as level with them, which narrows the chemical potentials' range or fixes them.", "The following capture's numbers are only for information, and aren't settled, since one of its two states is never stable. At a charge of 0 the defect can capture a hole from the valence-band top, which frees 4.02 eV. The atoms then move, by 2.9 amu^½ Å in mass-weighted distance, and give 1.15 eV to phonons, so the emission peaks at 2.87 eV. Of that relaxation, 0.46 eV is the correction for the cell's size, mostly for the ions' polarisation beyond it. The motion and its forces are only those within the cell. By the forces that set off that motion, the phonons' mean energy is 49 meV, and so the Huang–Rhys factor is 24. That makes the band 0.56 eV wide at half its height in the cold, and 0.65 eV at 300 K. The two states' parabolas cross 1.8 eV up, which is the classical barrier to capture without light. Any error in HSE06's gap passes into these energies. This capture is at the level (+1/0), 4.02 eV above the valence-band top and 0.63 eV below the conduction-band bottom. That isn't among the levels above, since the state at a charge of 0 misses being stable by 0.15 eV where it comes nearest. In that state the electron traps itself. 41% of its orbital is on one Zn. The Zn's 6 bonds to F, of 2.00 to 2.14 Å, lengthen by between 0.09 and 0.20 Å.", "At a charge of −1 the extra electrons spread widely from each of the search's usual starting structures that settled in PBEsol, whose conduction band lies too low. So four distorted starting structures were relaxed again at a k-point where that band lies 0.96 eV higher. The lowest structure that kept those electrons localised was relaxed in r²SCAN at the usual k-point, and kept them there too.", "With the Fermi level at the valence-band top, the formation energy is 3.09 eV at a charge of 0. By these runs that charge is never stable.", "F₂ is taken as no richer than at 1000 K and 1 bar, and all else is at 0 K. With the Fermi level less than 0.93 eV above the valence-band top its energy is below zero, so it would form until it had pushed the Fermi level back.", "Only the nearest neighbours are listed, so longer bonds may be left out. HSE06 often makes so wide a gap too narrow, by a few tenths of an eV or, in the widest, by over 2 eV, so levels may lie further from one edge or both than is given, and one just inside the true gap may be missed. The edges' error also passes into the formation energies of charged states, and of those with a shallow or localised carrier."]}, "run_times": {"this_property": ["Our DFT code, r²SCAN single point, 2 runs (18 atoms): 7 s (48 k-points) and 13 s (196 k-points) on 4 vCPUs (AMD EPYC).", "Our DFT code, HSE06 single point with band energies (18 atoms, 32 k-points, bands at 2 k-points): 34 s on 16 vCPUs (Intel Xeon).", "Our DFT code, r²SCAN single point with band energies (18 atoms, 108 k-points, bands at 4 k-points): 12 s on 4 vCPUs (AMD EPYC).", "Our DFT code, r²SCAN DFPT Γ-point phonons, permittivity and Born charges with their ground state (18 atoms, 48 k-points, further k-points of its own for the field's response): 45 s on 16 vCPUs (AMD EPYC).", "pydefect, finite-size charge corrections, 15 runs: 2 to 4 s each on 4 vCPUs (AMD EPYC), summing to 43 s.", "Our DFT code, r²SCAN single point, 5 runs (72 atoms, 1 k-point): from 18 s to 2.1 min (spin-polarised) on 4 vCPUs (Intel Xeon), summing to 4.9 min.", "Our DFT code, r²SCAN single point with band energies (18 atoms, 108 k-points, bands at 14 k-points): 27 s on 4 vCPUs (Intel Xeon).", "Its runs, timed or not, include those on the perfect crystal, and any on an element, but not those behind its hull of competing phases."]}}